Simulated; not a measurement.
{"material": "A free film of rutile (P4₂/mnm) SnO2 with (001) faces, 16 layers of cations thick, at its crystal's own lattice, bare", "series": ["A free film of a compound in the phase rutile (P4₂/mnm) with (001) faces, 16 layers of cations thick, at its crystal's own lattice, bare. What changes is the compound.", "A free film of rutile (P4₂/mnm) SnO2 with (001) faces, at its crystal's own lattice, bare. What changes is the thickness."], "method": "Plane-wave PAW DFT in VASP 6.6.1, with static nuclei and a 600 eV cutoff, on a neutral periodic film of Sn16O32 with 14 Å of vacuum and a dipole correction. It was cut from the crystal's r²SCAN+rVV10 structure (indexed on a cell of 4.748, 4.748 and 3.201 Å at 90.0°, 90.0° and 90.0°), with a face of 4.748 × 4.748 Å at 90.0°. Energies are on a 2×4 k-mesh that is shifted off Γ. Levels are on a 4×4 one with Γ, which can miss a band's edge, and so are HSE06's energies, as differences from r²SCAN+rVV10's. One-shot HSE06 is HSE06's energy and levels on r²SCAN+rVV10's orbitals, without self-consistency. There is no vibrational energy, substrate or electrode. The learned potential PET-MAD, with an electrostatic term of ours, relaxed 143 arrangements of a face on 1 cut between the layers of cations, with the inside held, and then 10 whole films. With its steps, r²SCAN+rVV10 relaxed 1 structure. No larger cell was searched, and no other phase unless the film fell into it. Every atom was free, with no symmetry. The other functionals' values are single points on that structure and on its crystal's. By our own marks, a film keeps its phase if at most a twentieth of its middle layers' bonds break, as few are new, and as vectors they lie within 0.35 Å of the crystal's on average. A bond that moves by over 1.2 Å counts as broken.", "known_errors": ["r²SCAN+rVV10's bare surface energies, as means over Wulff shapes, against 17 measured on oxides, nearly all by calorimetry on powders: 28% off on average (our mark is 25%), and 7 are too large in size; the changes between them are 79% off (mark 50%), and 37 of 49 go the right way. This missed our marks. The measurements disagree too: monoclinic ZrO2 has 3.45 J/m² by its heat of solution (Radha et al., 2009), and 1.93 by that of adsorbing water (Drazin and Castro, 2015).", "r²SCAN+rVV10's shifts of the outer atoms, against 18 from diffraction on TiO2, Al2O3, MgO and ZnO: 64% off on average (our mark is 40%), and 12 are too large in size; 16 of 18 have the right sign. This missed our marks.", "The crystals' ionisation energies in HSE06, one-shot or self-consistent, against 9 from photoemission on oxides and GaN: 7% off on average (our mark is 10%), and 3 are too large in size; the changes between them are 71% off (mark 50%), and 24 of 27 go the right way. This missed our marks.", "A search with twice the effort, from another seed, found a lower form, by over 0.02 J/m², in 0 of 40 bare films that keep their phase. The largest gain was 0.00 J/m², or 0% of their mean surface energy.", "The records give the forms so found, but a film with no such start may have missed as much.", "In PBEsol, Quantum ESPRESSO's energies for each area differ from VASP's by 1.1% on average, in 82 of our bare films.", "On average over the 16 of our bare SnO2 films that had both, one-shot HSE06 differs from self-consistent HSE06 by 1.1% in the energy for each area, +0.05 eV (+0.6%) in the ionisation energy and +0.01 eV (+0.5%) in the gap."], "thickness_at_the_crystal's_density_nm": 2.56, "r²SCAN+rVV10_phase": "Of the 48 bonds that its middle has as cut, it has broken 0, and it has made 0 new. As vectors they lie 0.01 Å from the crystal's. The coordination there is 6.0. So it keeps its phase.", "energies": {"about": "The film's energy over that of its crystal, for the area of its two faces, so it's their mean.", "surface_energy_J_per_m2": {"r²SCAN+rVV10": 2.349, "r²SCAN": 2.14, "PBEsol": 1.983, "LDA": 2.239, "one-shot HSE06": 2.052, "spread_as_percent_of_the_main_value": 16}, "the_compound's_usual_phase": "rutile (P4₂/mnm)", "the_film's_energy_over_that_phase's_crystal_meV_per_cation": {"r²SCAN+rVV10": 413.2, "r²SCAN": 376.4, "PBEsol": 348.8, "LDA": 393.8, "one-shot HSE06": 360.8}}, "r²SCAN+rVV10_stress": {"about": "The film's stress beyond its crystal's, as the mean of its two faces. It's positive where a face would shrink, and x is along the cell's first axis.", "surface_stress_N_per_m": {"xx": 2.73, "yy": 2.73, "xy": 0.0}}, "levels_eV": {"the_top's_vacuum_over_the_bottom's": {"r²SCAN+rVV10": 0.0, "r²SCAN": 0.0, "PBEsol": 0.0, "LDA": 0.0}, "about_the_edges": "Against the vacuum beside each face. The film's own edges are its last filled and first empty levels, wherever in the film they lie. The crystal's edges are those of the bulk, placed by the mean potential at the middle layers' cations, so they leave out surface states and confinement.", "the_film's_own_edges": {"r²SCAN+rVV10": {"top": {"ionisation_energy": 6.62, "electron_affinity": 5.42}, "bottom": {"ionisation_energy": 6.62, "electron_affinity": 5.42}, "gap": 1.2}, "one-shot HSE06": {"top": {"ionisation_energy": 7.5, "electron_affinity": 5.16}, "bottom": {"ionisation_energy": 7.5, "electron_affinity": 5.17}, "gap": 2.33}}, "the_crystal's_edges": {"r²SCAN+rVV10": {"top": {"ionisation_energy": 6.59, "electron_affinity": 4.82}, "bottom": {"ionisation_energy": 6.6, "electron_affinity": 4.82}, "gap": 1.78}, "one-shot HSE06": {"top": {"ionisation_energy": 7.47, "electron_affinity": 4.6}, "bottom": {"ionisation_energy": 7.47, "electron_affinity": 4.6}, "gap": 2.87}}}, "r²SCAN+rVV10_structure": {"about": "Coordinations are Hoppe's effective ones, with their weighted bond lengths. An anion's charge is Bader's, with its hydrogens'. A face's anions are those down to 1.2 Å under its outer layer of cations.", "space_group_within_0.05_A": "P-42_1m", "its_cut_leaves_two_like_faces": true, "the_crystal": {"coordination": 6.0, "bond_A": 2.061, "bader_charge_e": 2.6, "anions": ["4 O on 3 cations at 2.06 Å, -1.30 e"]}, "layers_of_cations_from_the_top": {"coordination": [4.0, 5.9, 6.0, 6.0, 6.0, 6.0, 6.0, 6.0, 6.0, 6.0, 6.0, 6.0, 6.0, 6.0, 5.9, 4.0], "bond_A": [1.976, 2.087, 2.059, 2.066, 2.059, 2.062, 2.06, 2.061, 2.061, 2.06, 2.062, 2.059, 2.066, 2.059, 2.087, 1.976], "bader_charge_e": [2.35, 2.58, 2.6, 2.6, 2.6, 2.6, 2.6, 2.6, 2.6, 2.6, 2.6, 2.6, 2.6, 2.6, 2.58, 2.35]}, "spacings_between_them_A": [1.273, 1.804, 1.492, 1.666, 1.563, 1.625, 1.584, 1.616, 1.584, 1.625, 1.563, 1.666, 1.493, 1.804, 1.273], "their_changes_from_the_crystal's_percent": [-20.4, 12.7, -6.7, 4.1, -2.3, 1.6, -1.0, 1.0, -1.0, 1.6, -2.3, 4.1, -6.7, 12.8, -20.4], "each_face's_anions_and_any_foreign_ones_inside": {"top": ["2 O on 2 cations at 2.04 Å, -1.17 e"], "bottom": ["2 O on 2 cations at 2.04 Å, -1.17 e"]}, "cell_A": [[4.748, 0.0, 0.0], [0.0, 4.748, 0.0], [0.0, 0.0, 38.2]], "fractional_positions": {"O": "0.7883 0.2114 0.8171; 0.2124 0.7874 0.8171; 0.3004 0.2994 0.7706; 0.7001 0.6992 0.7706; 0.8061 0.1935 0.7317; 0.1944 0.8052 0.7316; 0.6951 0.6944 0.6879; 0.3053 0.3044 0.6879; 0.1941 0.8054 0.6471; 0.8063 0.1934 0.6471; 0.6946 0.6938 0.6045; 0.3058 0.3050 0.6045; 0.8062 0.1936 0.5630; 0.1944 0.8053 0.5630; 0.6946 0.6937 0.5208; 0.3061 0.3053 0.5208; 0.1946 0.8053 0.4792; 0.8061 0.1938 0.4792; 0.6946 0.6937 0.4370; 0.3064 0.3054 0.4370; 0.1950 0.8052 0.3955; 0.8061 0.1940 0.3955; 0.6946 0.6935 0.3529; 0.3067 0.3056 0.3529; 0.1957 0.8046 0.3121; 0.8058 0.1945 0.3121; 0.3066 0.3053 0.2684; 0.6949 0.6937 0.2684; 0.2006 0.7995 0.2294; 0.8009 0.1994 0.2294; 0.2888 0.2873 0.1829; 0.7128 0.7115 0.1829", "Sn": "0.5002 0.4993 0.8093; 0.0002 0.9993 0.7760; 0.5002 0.4994 0.7288; 0.0002 0.9994 0.6897; 0.5002 0.4994 0.6461; 0.0002 0.9994 0.6052; 0.5003 0.4995 0.5626; 0.0003 0.9995 0.5212; 0.5004 0.4996 0.4789; 0.0005 0.9996 0.4374; 0.5006 0.4996 0.3948; 0.0006 0.9996 0.3539; 0.5007 0.4996 0.3103; 0.0007 0.9995 0.2712; 0.5008 0.4995 0.2240; 0.0007 0.9994 0.1907"}}, "run_times": ["a crystal's r²SCAN+rVV10 relaxation in VASP, with steps from PET-MAD (6 atoms): 398 s on 16 vCPUs (AMD EPYC).", "a search of the faces with the learned potential PET-MAD, 2 runs (48 atoms): 100 to 155 s each on 16 vCPUs (Intel Xeon).", "a film's r²SCAN+rVV10 relaxation in VASP, with steps from PET-MAD (48 atoms): 1,589 s on 32 vCPUs (AMD EPYC).", "a film's single points in VASP, in r²SCAN+rVV10, r²SCAN, PBEsol and the LDA, with Bader's charges by critic2 (48 atoms): 1,679 s on 32 vCPUs (AMD EPYC).", "a film's one-shot HSE06 single point in VASP, after one in r²SCAN+rVV10 (48 atoms): 1,707 s on 32 vCPUs (AMD EPYC).", "a crystal's single points in VASP, in r²SCAN+rVV10, r²SCAN, PBEsol and the LDA, with Bader's charges by critic2 (6 atoms): 355 s on 8 vCPUs (AMD EPYC).", "a crystal's one-shot HSE06 single point in VASP, after one in r²SCAN+rVV10 (6 atoms): 417 s on 8 vCPUs (AMD EPYC).", "a crystal's single points in VASP, in r²SCAN+rVV10, r²SCAN, PBEsol and the LDA, with Bader's charges by critic2 (6 atoms): 265 s on 16 vCPUs (Intel Xeon).", "a crystal's one-shot HSE06 single point in VASP, after one in r²SCAN+rVV10 (6 atoms): 343 s on 16 vCPUs (AMD EPYC)."]}